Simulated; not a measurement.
{"formula": "BaPt2Cu", "space_group": "R3m", "property": "Bader charges", "method": {"name": "r²SCAN, with Bader's analysis of the density", "program": "our DFT code", "known_error": "In our tests on over 100 crystals, our DFT code's and VASP's mean charges of an element differed by 0.01 e in the median, and by about 0.3 e at most, in perchlorates, where our DFT code's match a calculation with all the electrons."}, "notes": ["A Bader charge is not an oxidation state: in a salt it's usually smaller, and in an alloy it also counts how the atoms share the space.", "Our own script averages the atoms' charges, and gives any maximum of the density on a bond between two like atoms of a non-metal or metalloid to those atoms.", "Electrons between the atoms, as in an electride, count as an atom's unless the density has a maximum there.", "The values leave out spin–orbit coupling."], "values": {"mean_charges_e": {"Ba": 1.34, "Pt": -0.7, "Cu": 0.06}, "mean_basin_volumes_Å3": {"Ba": 28.2, "Pt": 24.8, "Cu": 15.7}}, "structure": {"cell": {"a": 4.477, "c": 16.171}, "sites": [["Ba", "3a", 0, 0, 0], ["Pt", "3a", 0, 0, 0.1864], ["Pt", "3a", 0, 0, 0.5055], ["Cu", "3a", 0, 0, 0.8184]], "relaxed_in": "r²SCAN", "starting_structure": "a calculated one from the Alexandria database"}, "ground_state": {"method": "r²SCAN", "program": "our DFT code", "energy_above_hull_meV_per_atom": 101, "magnetic_order": "none"}, "run_times": {"this_property": ["Our DFT code, r²SCAN single point with Bader charges (4 atoms, 2,560 k-points): 40 s on 4 vCPUs (AMD EPYC)."]}}